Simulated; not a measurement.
{"formula": "Ag7AsS6", "space_group": "P2_13", "property": "an insulator's optical gap, which is its quasiparticle gap less the exciton's binding", "method": {"name": "G₀W₀ with the Wannier–Mott model, starting from the crystal as relaxed in r²SCAN", "program": "dft", "as_run": ["Optical gap by G₀W₀, with the Wannier–Mott model in place of the Bethe–Salpeter equation, in the DFT code, from r²SCAN's states on its structure from r²SCAN. Spin–orbit coupling, phonons and the ions' screening are left out."], "by_quantity": ["optical gap: G₀W₀ and the Wannier–Mott model, for the lowest exciton, which may be dark or indirect; with the binding by the Wannier–Mott model"], "in_general": "The lowest singlet exciton's binding energy is taken off G₀W₀'s gap from r²SCAN. Spin–orbit coupling, phonons and the ions' screening are left out. The result missed 45 measured optical gaps above 3 eV by 0.4 eV on average, against HSE06's 0.8. It averaged 0.3 eV too low above 5 eV. Those tests extrapolated the basis, where this calculation takes the DFT code's correction for it, and their errors needn't hold where compact d or f levels form a band edge. The DFT code calculates the quasiparticle levels and solves the equation. Our own scripts extrapolate both in k-points, apply the DFT code's correction for the incomplete basis, subtract the binding from the gap, and use the Wannier–Mott formula for an exciton that is too wide.", "caveats": ["No parameter was fitted to measurement, but r²SCAN is G₀W₀'s usual start here because it came nearest to measured gaps in tests, which may have included this crystal."]}, "notes": ["Optical gap by G₀W₀, with the Wannier–Mott model in place of the Bethe–Salpeter equation, in the DFT code, from r²SCAN's states on its structure from r²SCAN. Spin–orbit coupling, phonons and the ions' screening are left out."], "caution": "Some of these results are doubtful; see the notes after them.", "structure": {"cell": {"a": 10.51}, "sites": [["Ag", "4a", 0.349, 0.349, 0.349], ["Ag", "12b", 0.0126, 0.2792, 0.0097], ["Ag", "12b", 0.0742, 0.8998, 0.7353], ["As", "4a", 0.7482, 0.7482, 0.7482], ["S", "4a", 0.217, 0.217, 0.217], ["S", "4a", 0.4819, 0.4819, 0.4819], ["S", "4a", 0.8691, 0.8691, 0.8691], ["S", "12b", 0.1294, 0.1219, 0.8631]], "relaxed_in": "r²SCAN", "starting_structure": "a measured one from the Crystallography Open Database"}, "values": {"optical_gap_by_G₀W₀_and_the_Wannier–Mott_model_in_eV": "1.64 (with the binding by the Wannier–Mott model)", "energy_of_the_lowest_direct_exciton_by_G₀W₀_and_the_Wannier–Mott_model_in_eV": 1.64, "excess_of_the_least_direct_gap_over_the_band_gap_by_G₀W₀_before_the_exciton_in_eV": 0, "binding_energy_of_the_exciton_that_the_optical_gap_counts_in_eV": "0.04 (by the Wannier–Mott model)", "band_gap_by_G₀W₀_before_the_exciton_in_eV": 1.68, "is_found_to_have_a_dark_or_weak_lowest_exciton_with_no_bright_line_within_0.4_eV_(counted_as_no_if_its_brightness_isn't_calculated)": false}, "notes_on_the_results": {"notes": ["Band gap by G₀W₀: 1.68 eV, direct, at Γ.", "The bands' curvature at r²SCAN's least direct gap suggests an exciton with a radius of 23 Å, too wide for the equation's k-meshes, so the equation wasn't tried. The Wannier–Mott model stands in, with r²SCAN's masses and an electronic permittivity of 7.77 by perturbation theory. It gives a binding energy of 0.04 eV. The exciton's brightness isn't calculated.", "Optical gap: 1.64 eV, with a numerical error of about 0.26 eV. That error's share from the basis isn't measured for this crystal, but is taken as 40% of G₀W₀'s correction for it, and at least 0.25 eV.", "The compact d levels of Ag converge very slowly with the basis in GW, so where they form a band edge, the gap rests on the DFT code's correction for that basis, and may be off by a few tenths of an eV."], "on_the_method": {"caveats": ["The bands' curvature at r²SCAN's least direct gap suggests an exciton with a radius of 23 Å, too wide for the equation's k-meshes, so the equation wasn't tried. The Wannier–Mott model stands in, with r²SCAN's masses and an electronic permittivity of 7.77 by perturbation theory. It gives a binding energy of 0.04 eV.", "The compact d levels of Ag converge very slowly with the basis in GW, so where they form a band edge, the gap rests on the DFT code's correction for that basis, and may be off by a few tenths of an eV."], "uncertainty_of_the_calculation": {"optical gap": "0.26 eV"}}}, "run_times": {"this_calculation": ["G₀W₀@r²SCAN quasiparticle energies with their ground state, 2 runs (56 atoms, 3,004 bands, 100 eV screening cutoff): 1.8 min (4 k-points) and 2.1 min (2×2×2 k-mesh) on 60 vCPUs (AMD EPYC).", "G₀W₀@r²SCAN quasiparticle energies without the basis correction, with their ground state (56 atoms, 2×2×2 k-mesh, 3,004 bands, 100 eV screening cutoff): 4.2 min on 60 vCPUs (Intel Xeon).", "G₀W₀@r²SCAN quasiparticle energies with the basis correction, with their ground state (56 atoms, 2×2×2 k-mesh, 1,838 bands, 100 eV screening cutoff): 4.0 min on 60 vCPUs (Intel Xeon).", "r²SCAN single point with band energies (56 atoms, 32 k-points, bands at 53 k-points): 2.8 min on 16 vCPUs (AMD EPYC).", "r²SCAN DFPT permittivity and Born charges with their ground state (56 atoms, 54 k-points, 96-point k-mesh for the field's response in a reduced basis): 26 min on 32 vCPUs (AMD EPYC).", "Together these used 27 vCPU-hours."]}}